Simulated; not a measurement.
{"formula": "V12PtAl3", "space_group": "Pmmm", "property": "surface energy and work function", "of": {"face": "(0 1 0)", "terminations": ["half a plane of V, with V4Al2 at 1.18 Å beneath it as cut", "half a plane of V, with V4PtAl at 1.19 Å beneath it as cut"]}, "method": {"name": "r²SCAN on a slab", "program": "dft"}, "notes": ["The cut leaves half of one plane on each side, and a face that ends in a whole plane can have very different values.", "The cut breaks 39.1 V–V (2.38 to 2.95 Å), 21.7 V–Al (2.68 to 2.70 Å) and 4.3 V–Pt (2.65 Å) bonds per nm², for the two new faces together.", "The slab's two sides differ, so its energy and stress are their means, and any pair of numbers is in the order of the terminations.", "The slab is bare and stoichiometric. A learned potential (PET-OMat) chose its cut and starting positions, from which r²SCAN relaxed it, with its middle held.", "The values leave out spin–orbit coupling.", "The remaining notes are on the crystal's structure and ground state.", "r²SCAN can give a metal moments that are too large, or that the real one lacks, and can choose the wrong order."], "caution": "Some of these results are doubtful; see the notes after them.", "structure": {"cell": {"a": 4.787, "b": 4.764, "c": 9.615}, "sites": [["V", "2m", 0, 0.2493, 0], ["V", "2n", 0, 0.2471, 0.5], ["V", "2s", 0.5, 0, 0.1203], ["V", "2s", 0.5, 0, 0.3673], ["V", "4x", 0.2551, 0.5, 0.2499], ["Pt", "1f", 0.5, 0.5, 0], ["Al", "1h", 0.5, 0.5, 0.5], ["Al", "2q", 0, 0, 0.2506]], "relaxed_in": "r²SCAN", "starting_structure": "a calculated one from the Alexandria database", "slab": {"atoms": 48, "thickness_A": 14.3, "surface_cell": {"a": 4.79, "b": 9.62, "gamma": 90.0}}}, "values": {"mean_surface_energy_J_per_m2": null, "work_function_eV": null}, "ground_state": {"method": "r²SCAN", "program": "dft", "energy_above_hull_meV_per_atom": 65, "magnetic_order": "antiferromagnetic"}, "notes_on_the_results": {"notes": ["The slab, or the cell that it's set against, may not have kept the crystal's state of spins and orbitals. So its figures are unreliable, and none is given as a value."], "on_the_method": {"known_error": "None applies, since it gives no value."}}, "run_times": {"this_property": ["The learned potential PET-OMat, first guess at the structure, which DFT may not use (16 atoms): 7 s on 4 vCPUs (AMD EPYC).", "The learned potential PET-OMat, screening and relaxations of candidate slabs, 3 runs (at most 96 atoms): from 54 s (1 face) to 5.1 min (15 faces) on 16 vCPUs (AMD EPYC), summing to 7.7 min.", "r²SCAN relaxation in a fixed cell, 5 runs (spin-polarised, cell with vacuum): from 2.1 min to 14 min (both of those: 48 atoms, 32 k-points, 6 steps) on 16 vCPUs, summing to 36 min.", "r²SCAN single point, 9 runs (spin-polarised): from 51 s (16 atoms, 1,008 k-points) to 32 min (96 atoms, 36 k-points, cell with vacuum) on 16 vCPUs, summing to 60 min.", "r²SCAN relaxation in a fixed cell, with its SCF unconverged, 2 runs (64 atoms, 36 k-points, spin-polarised, cell with vacuum): 54 to 94 min each on 16 vCPUs.", "r²SCAN relaxation in a fixed cell, out of memory (64 atoms, 36 k-points, spin-polarised, cell with vacuum): 8 s on 32 vCPUs (Intel Xeon).", "Together these used 67 vCPU-hours.", "These runs were for 6 cuts of its faces together."]}}